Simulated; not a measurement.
{"formula": "Ti3Te", "space_group": "P2_1/m", "property": "electric field gradients and quadrupole couplings", "method": {"name": "r²SCAN", "program": "dft", "known_error": "In our tests on 74 crystals, none a known magnet or with a U, 83 quadrupole couplings lay typically 10% from the measured ones, but small ones can be far off, and in four salts with nearly degenerate d orbitals Fe's Mössbauer splittings were mostly 1.6 to 3 times too large."}, "notes": ["The gradients are for atoms at rest. Vzz is the tensor's principal value of largest size. A coupling is the size of eQVzz/h, for the isotope's tabulated quadrupole moment Q (Stone, IAEA, INDC(NDS)-0833, 2021). A site's number counts its element's sites in the structure's order.", "Spin–orbit coupling is left out, which can move the gradients at and beside Te. In our tests it moved some heavy elements' by next to nothing, and Bi's in Bi₂Se₃ by over half.", "The gradients are those of the magnetic state, whose order, uneven filling of the orbitals or slight distortion can give a site a gradient or an asymmetry that the structure's symmetry forbids. Where it makes a site's atoms differ, the largest is given. An NQR line leaves out the hyperfine field of that order, which would split it."], "caution": "Some of these results are doubtful; see the notes after them.", "structure": {"cell": {"a": 6.202, "b": 3.605, "c": 7.113, "beta": 109.85}, "sites": [["Ti", "2e", 0.0632, 0.25, 0.3805], ["Ti", "2e", 0.2975, 0.25, 0.8815], ["Ti", "2e", 0.6024, 0.25, 0.3852], ["Te", "2e", 0.7411, 0.25, 0.825]], "relaxed_in": "r²SCAN", "starting_structure": "a calculated one from the Alexandria database"}, "values": {"sites": {"Ti1": {"Vzz_1e21_V_per_m2": -3.99, "asymmetry": 0.34, "Vzz_axis": "at 76° to its shortest bond (to Ti)", "isotope": "49Ti", "quadrupole_coupling_size_MHz": 23.8, "highest_NQR_line_MHz": 5.04}, "Ti2": {"Vzz_1e21_V_per_m2": 5.79, "asymmetry": 0.13, "Vzz_axis": "towards a neighbouring Te", "isotope": "49Ti", "quadrupole_coupling_size_MHz": 34.6, "highest_NQR_line_MHz": 7.4}, "Ti3": {"Vzz_1e21_V_per_m2": -3.74, "asymmetry": 0.37, "Vzz_axis": "at 68° to its shortest bond (to Te)", "isotope": "49Ti", "quadrupole_coupling_size_MHz": 22.3, "highest_NQR_line_MHz": 4.72}, "Te": {"Vzz_1e21_V_per_m2": -10.7, "asymmetry": 0.59}}}, "ground_state": {"method": "r²SCAN", "program": "dft", "energy_above_hull_meV_per_atom": 67, "magnetic_order": "antiferromagnetic"}, "notes_on_the_results": {"notes": ["At Te, a coarser mesh of k-points may change the gradient by up to a quarter, or by 0.04 × 10²¹ V/m² where it is small.", "The remaining notes are on the crystal's structure and ground state.", "Another structure of this formula, one built by analogy with a form of Zr₃Te, in space group I-4, lies 43 meV per atom below the crystal.", "Only some starts reach its moments, and DFT often gives such a metal moments that the real one lacks, so this one's may not be real."]}, "run_times": {"this_property": ["r²SCAN single point with electric field gradients, 2 runs (8 atoms, spin-polarised): 5.8 min (2,640 k-points) and 8.9 min (1,296 k-points) on 16 vCPUs."]}}